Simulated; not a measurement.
{"formula": "CsTlAl2Cl8", "space_group": "R-3", "property": "band gap", "method": {"name": "HSE06, without phonons or spin–orbit coupling, but for the values that name the coupling", "program": "dft", "known_error": "In our tests on ten halides of Tl or Pb, HSE06 without spin–orbit coupling missed the measured gap by 0.3 eV on average, either way."}, "notes": ["The change that spin–orbit coupling makes to the gap is from HSE06 made self-consistent with it.", "In our tests on five halides of Tl or Pb, HSE06's gap with the coupling was 0.4 to 1.0 eV narrower than the measured one.", "Coordinates of k are in the reciprocal axes of the conventional cell."], "values": {"band_gap_eV": 5.93, "gap_type": "direct", "valence_top_at": "zone-boundary point k = (0, 0, 1.5)", "conduction_bottom_at": "zone-boundary point k = (0, 0, 1.5)", "least_direct_gap_eV": 5.93, "band_gap_with_spin_orbit_eV": 5.56, "least_direct_gap_with_spin_orbit_eV": 5.56}, "structure": {"cell": {"a": 6.704, "c": 27.842}, "sites": [["Cs", "3a", 0, 0, 0], ["Tl", "3b", 0, 0, 0.5], ["Al", "6c", 0, 0, 0.2561], ["Cl", "6c", 0, 0, 0.3331], ["Cl", "18f", 0.0046, 0.4031, 0.4365]], "relaxed_in": "r²SCAN+rVV10", "starting_structure": "a calculated one from the Alexandria database"}, "ground_state": {"method": "r²SCAN+rVV10", "program": "dft", "energy_above_hull_meV_per_atom": 10, "band_gap_eV": 5.28, "band_gap_with_spin_orbit_eV": 4.86, "magnetic_order": "none"}, "notes_on_the_results": {"notes": ["The valence bands are as high at a point near k = (0.05, 0.1, 1.42), to within 0.01 eV."]}, "run_times": {"this_property": ["HSE06 single point with band energies, 2 runs (12 atoms, 16 k-points): 11 s (bands at 2 k-points) and 15 s (bands at 3 k-points) on 16 vCPUs (AMD EPYC).", "HSE06+SOC single point with band energies (12 atoms, 16 k-points, bands at 2 k-points): 81 s on 16 vCPUs (AMD EPYC).", "Together these used 29 vCPU-minutes."]}}